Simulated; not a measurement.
{"material": "amorphous Sc₀.₇Ge₀.₃O₁.₆₅ on GaN", "family": "amorphous insulators on GaN and silicon carbide", "design": {"channel": "GaN", "host": "Sc", "guest": "Ge", "share": 0.3, "nitrogen": 0}, "what": "band alignment of amorphous Sc₀.₇Ge₀.₃O₁.₆₅ on GaN(0001)", "method": "The line-up is the mean of 10 stacks in r²SCAN, and the insulator's edges are the median of 6 vibrating cells in dielectric-dependent PBE0. All were quenched with the learned potential PET-MAD. The channel's edges are HSE06's, with spin–orbit coupling. The code is our DFT code, but for the channel's lattice and spin–orbit shift and the permittivity, which are VASP's. The interfaces are abrupt, with no interlayer. A stack has a gap if r²SCAN gives it over 0.3 eV at its one k-point. The others are averaged in, and the barriers are unsound if they are the majority. VASP is version 6.6.1, in our patched build r9 for the channel, and our patched build r10 for the permittivity. Stacks and cells of the glass are tested by their structures, with limits of our own, and those that fail are left out of the means. A stack fails if no chain of bonds leads through its insulator, if it holds a molecule of N₂, or if it partly crystallised. A cell of the glass fails for either of the last two reasons, and also counts as partly crystallised if neighbouring cations' bond-order vectors q₆ overlap by over 0.5 on average. One with a bond between two anions is also run in r²SCAN on 2×2×2 k-points, and fails unless it has a gap of at least 0.5 eV there. Any that fail several tests are counted under only one. The method's own check against measurements was made without these tests. PET-MAD gives forces in two ways, as the gradient of its energy and by a quicker direct prediction, which needn't agree with it. The glass alone was quenched with the gradient. The stacks, and the glasses in the method's own check against measurements, were quenched with the direct forces. On average, the middles of the stacks' films are 87% as dense as the glass. The optical permittivity is from r²SCAN in VASP.", "check_against_measurements": {"summary": "Barriers for holes were compared with 18 photoemission values from three groups, mostly of simple oxides on GaN. A change of insulator within one group's values was 0.63 eV off, against 1.03 eV for predicting no change, but among the metal oxides alone it was hardly better than predicting no change. Barriers for electrons failed the same check (1.6 eV off, no better than no change), and oxynitrides, the interface's own dipole and the other properties are unchecked.", "properties": {"barrier for holes": {"bar": "missed, with an error in a change of 0.63 eV, where 0.5 was allowed and predicting no change gives 1.03", "least_change_taken_as_resolved": "0.65 eV"}}, "failed": {"barrier for electrons": "an error in a change of 1.63 eV, against a bar of 0.50 and 1.60 for predicting no change"}}, "known_limit": "Against 12 measured cases on GaN and SiC, ten of this method's conduction edges were within about 0.8 eV, as often high as low. MgO's was about 3 eV too low, and that of an oxide of Al and Ti 1.5 eV too high. So a change in the barrier for electrons between insulators was no better than predicting none.", "caveats": ["By our own rule, a cell is partly crystallised if its cations' strongest Bragg peak is over half a perfect crystal's. Glassy ones have 0.15 to 0.4 of it, and some lie between.", "The hybrid's gaps of these glasses can miss those of real films by about 2 eV either way. Silica's is 9.9 eV against a measured 8.9 (Afanas'ev and Stesmans, 2000), and MgO's barriers on GaN are 2.3 eV for holes and 0.1 for electrons, against a measured 1.2 and 2.8 (Supardan and colleagues, 2019)."], "percent_of_stacks_with_a_gap": 100.0, "channel_gap_ev": 3.154, "values": {"electron_barrier_ev": 1.485, "hole_barrier_ev": 1.031, "insulator_gap_ev": 5.669, "density_g_cm3": 3.857, "optical_permittivity": 3.718}, "standard_errors_of_sampling": {"electron_barrier_ev": 0.157, "hole_barrier_ev": 0.119, "insulator_gap_ev": 0.128, "density_g_cm3": 0.023, "optical_permittivity": 0.014}, "tests_of_the_structures": {"stacks": {"calculated": 10, "passed": 10}, "cells_of_the_glass": {"calculated": 6, "passed": 6}}, "definitions": "The barrier for holes is the channel's valence edge less the insulator's, and that for electrons is the insulator's conduction edge less the channel's. By our own rule, the glass's valence edge passes over one filled level for every 20 anions, which in oxides usually puts it 0.2 to 0.7 eV under the highest, and with nitrogen can put it further. Its conduction edge passes over up to as many empty levels that are spread over fewer than ten atoms.", "run_times": ["r²SCAN and HSE06 on the channel's crystal in our DFT code (4 atoms): 11 s on 16 vCPUs (Intel Xeon).", "melt and quench of the insulator on the channel with PET-MAD, 10 runs (291 atoms): 584 to 1,786 s each on 16 vCPUs (AMD EPYC, Intel Xeon).", "r²SCAN relaxation of the stack in our DFT code, 10 runs (381 atoms): 307 to 1,155 s each on 16 vCPUs (AMD EPYC, Intel Xeon).", "melt, quench and vibrations of the glass with PET-MAD, on its energy's gradient, 6 runs (106 atoms): 1,898 to 2,039 s each on 4 vCPUs (Intel Xeon).", "r²SCAN relaxation of the glass in our DFT code, 6 runs (106 atoms): 82 to 439 s each on 16 vCPUs (AMD EPYC, Intel Xeon).", "levels of the glass in our DFT code, once with HSE06 and twice with dielectric-dependent PBE0, 6 runs (106 atoms): 252 to 472 s each on 16 vCPUs (AMD EPYC, Intel Xeon)."]}